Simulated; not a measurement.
{"formula": "Ti3FePd12", "space_group": "P4/mmm", "property": "relaxed structure and formation energy", "method": {"name": "r²SCAN", "program": "dft", "known_error": "On magnetic metals in our tests, it missed measured formation enthalpies by 0.08 eV per atom and volumes by 2% on average. Its competing phases and elements may have used any of our builds. Put on one zero, their energies agreed within 0.13 meV per atom in nine of ten, but about one magnetic run in fifty ended in another state."}, "notes": ["A learned potential took the relaxation's first steps, and DFT finished it. No distortion of lower symmetry was looked for, except any that an order of spins or orbitals brings, so the crystal may be unstable against one.", "The hull is built from a list of measured and predicted phases of these elements, in the same method. Most of those were relaxed by a learned potential and then loosely by DFT, which in a few left the potential's cell as it was.", "In our tests the cohesive energies of 22 transition metals missed by 0.4 eV per atom on average, and a compound carries its elements' errors in proportion.", "The states at the Fermi level are averaged over about 0.1 eV.", "A label such as Ti1 counts that element's sites, in the structure's order.", "The formation energy is relative to ω-Ti (lower in r²SCAN than its usual form), ferromagnetic bcc Fe and fcc Pd (ferromagnetic in r²SCAN, unlike the real metal; the moments lower that metal by about 10 meV per Pd atom).", "Our list of phases has no other structure of this formula, so none was compared.", "r²SCAN puts the magnetic metals Cr, Fe and Co too low in energy beside many of their compounds, so one that has been made can seem unstable, most of all where that element is among its competing phases. In our tests, the formation energies of CoSb, Co₂P, Zr₂Co, HfCo₂, FeGe, FeSi and Cr₃Si lay about 0.1 to 0.2 eV per atom above measured ones, but those of Pt's alloys with Cr or Fe (CrPt₃, FePt, FePt₃ and Fe₃Pt) lay about as far below.", "r²SCAN can give a metal moments that are too large, or that the real one lacks, and can choose the wrong order."], "values": {"formation_energy_eV_per_atom": -0.543, "energy_above_hull_meV_per_atom": 0, "cohesive_energy_eV_per_atom": 4.79, "band_gap_eV": 0.0, "states_at_fermi_level_per_eV_per_atom": 0.13, "unenhanced_sommerfeld_coefficient_mJ_per_K2_per_mol_of_atoms": 0.3, "density_g_per_cm3": 10.44, "volume_Å3_per_atom": 14.68, "magnetic_order": "antiferromagnetic", "kind_of_order_is_decided_in_this_method": true, "net_moment_μB_per_formula_unit": 0.0, "dimensions_of_bonding": 3, "is_polar": false, "nearest_neighbours_Å": {"Ti–Pd": 2.69, "Pd–Pd": 2.74, "Fe–Pd": 2.75}, "neighbours": {"Ti1 and Ti2": "12 Pd at 2.69 to 2.80 Å [cuboctahedron]", "Fe": "12 Pd (4 at 2.75 and 8 at 2.76 Å) [cuboctahedron]", "Pd1 and Pd3": "8 Pd at 2.74 to 2.75 Å and 4 Ti at 2.75 Å [cuboctahedron]", "Pd2": "4 Fe at 2.75 Å and 8 Pd at 2.76 Å [cuboctahedron]", "Pd4": "4 Ti (2 at 2.74 and 2 at 2.80 Å) and 8 Pd (2 at 2.74 and 6 at 2.75 Å) [cuboctahedron]", "Pd5": "2 Ti at 2.69 Å, 8 Pd (6 at 2.75 and 2 at 2.76 Å) and 2 Fe at 2.76 Å [cuboctahedron]"}, "shortest_distances_of_other_pairs_Å": {"Ti–Fe": 3.82, "Ti–Ti": 3.89, "Fe–Fe": 3.89}, "lowest_mixture_of_other_formulas": [{"formula": "Ti2FePd9", "space_group": "P4/mmm", "share_of_atoms": 0.75, "formation_energy_eV_per_atom": -0.5, "structure_is_from": "Alexandria"}, {"formula": "TiPd3", "space_group": "P6_3/mmc", "share_of_atoms": 0.25, "formation_energy_eV_per_atom": -0.658, "structure_is_from": "the Materials Project"}], "energy_above_that_mixture_meV_per_atom": -3}, "structure": {"cell": {"a": 3.885, "c": 15.554}, "sites": [["Ti", "1a", 0, 0, 0], ["Ti", "2g", 0, 0, 0.2545], ["Fe", "1b", 0, 0, 0.5], ["Pd", "1c", 0.5, 0.5, 0], ["Pd", "1d", 0.5, 0.5, 0.5], ["Pd", "2h", 0.5, 0.5, 0.2494], ["Pd", "4i", 0, 0.5, 0.1246], ["Pd", "4i", 0, 0.5, 0.3741]], "relaxed_in": "r²SCAN", "before_relaxation": {"source": "a calculated one from the Alexandria database", "space_group": "P4/mmm", "cell": {"a": 3.92, "c": 15.666}, "sites": [["Ti", "1a", 0, 0, 0], ["Ti", "2g", 0, 0, 0.2543], ["Fe", "1b", 0, 0, 0.5], ["Pd", "1c", 0.5, 0.5, 0], ["Pd", "1d", 0.5, 0.5, 0.5], ["Pd", "2h", 0.5, 0.5, 0.2495], ["Pd", "4i", 0, 0.5, 0.1246], ["Pd", "4i", 0, 0.5, 0.3747]]}}, "notes_on_the_results": {"notes": ["The relaxed crystal is itself among the listed phases, one from Alexandria."]}, "run_times": {"relaxation_and_ground_state": ["The learned potential PET-OMat, first guess at the structure, which DFT may not use (16 atoms): 8 s on 4 vCPUs (Intel Xeon).", "r²SCAN single point, 4 runs (16 atoms): from 11 s (243 k-points, light settings) to 28 s (32 k-points, spin-polarised) on 4 vCPUs, summing to 76 s.", "r²SCAN single point, 9 runs (spin-polarised): from 8 s (16 atoms, 243 k-points, light settings) to 2.6 min (32 atoms, 352 k-points) on 16 vCPUs, summing to 6.4 min.", "r²SCAN relaxation, 2 runs (spin-polarised): 23 s (16 atoms, 196 k-points, 5 steps) and 62 s (32 atoms, 80 k-points, 4 steps) on 16 vCPUs (Intel Xeon).", "r²SCAN single point with band energies (32 atoms, 352 k-points, bands at 122 k-points, spin-polarised): 3.3 min on 16 vCPUs (AMD EPYC).", "Together these used 3.0 vCPU-hours."]}}